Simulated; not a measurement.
{"material": "amorphous Tm₀.₉Zn₀.₁O₁.₄₅ on Ge", "family": "amorphous insulators on silicon, germanium and other cubic channels", "design": {"channel": "Ge", "host": "Tm", "guest": "Zn", "share": 0.1, "nitrogen": 0}, "what": "one cell of amorphous Tm₀.₉Zn₀.₁O₁.₄₅", "formula": "Tm36Zn4O58", "method": "Quenched from the melt with the learned potential PET-MAD, which also gave the vibrations, and relaxed with its cell in r²SCAN (our DFT code). The gap with vibrations is from one snapshot, so its difference from the gap at rest is noisy. A gap is at Γ. It passes over one filled level for every 20 anions, and up to as many empty ones that are spread over fewer than ten atoms. The optical permittivity is from r²SCAN in VASP.", "check_against_measurements": {"summary": "This method failed its check, against internal photoemission from one group on 12 channels and photoemission from seven groups on silicon. Between channels, a change in the insulator's conduction edge over the channel's valence edge was 0.68 eV off (root mean square), where 0.5 was allowed and predicting no change gives 0.70. A change of insulator was 0.69 eV off for electrons, against 0.64, and 0.87 for holes, against 0.92. Without silica, both were about twice as far off as predicting no change. Against internal photoemission, the conduction edges of insulators other than silica lay 0.5 eV too low on silicon, on average, and 0.5 eV too high on germanium. Barriers for holes were 0.7 eV too high on average, and Al₂O₃'s and HfO₂'s on silicon 0.9 to 2.3 eV too high. Nine of the alloy channels weren't compared, SiGe among them. The channel's gap, which the barrier for electrons subtracts, is unchecked, as are the density, the permittivity and the bonds.", "properties": {}}, "known_limit": "Where our DFT code holds a lanthanide's 4f shell in the core, it uses pslibrary's PAW files with an added f projector. That projector was set by agreement with VASP, so a repeat in VASP isn't wholly independent.", "caveats": ["The learned potential treated Tm as Lu. DFT has Tm with its 4f shell in the core, so the edges leave out any 4f levels.", "By our own rule, a cell is partly crystallised if its cations' strongest Bragg peak is over half a perfect crystal's. Glassy ones have 0.15 to 0.4 of it, and some lie between.", "The hybrid's gaps of these glasses can miss those of real films by about 2 eV either way. Silica's is 9.9 eV against a measured 8.9 (Afanas'ev and Stesmans, 2000)."], "quench_ps": 14.1, "partly_crystallised": false, "density_g_cm3": 8.785, "optical_permittivity_zz": 3.815, "gap_ev": {"r2scan": 3.934, "hse06": 4.947, "dielectric_dependent_pbe0": 5.792, "dielectric_dependent_pbe0_with_vibrations": 5.654}, "cations": {"Tm": {"anions_around": 6.167, "median_bond_angstrom": 2.238}, "Zn": {"anions_around": 4.25, "median_bond_angstrom": 2.011}}, "largest_force_left_ev_angstrom": 0.247, "structure_from_learned_potential": {"lattice_angstrom": [[11.166, 0.0, 0.0], [0.0, 11.166, 0.0], [0.0, 0.0, 11.166]], "sites_fractional": [["O", 0.8862, 0.6744, 0.671], ["O", 0.5366, 0.0439, 0.858], ["O", 0.0508, 0.0944, 0.8418], ["O", 0.1604, 0.334, 0.689], ["Tm", 0.3027, 0.5179, 0.5497], ["Tm", 0.0412, 0.9871, 0.6872], ["O", 0.5735, 0.1635, 0.0828], ["Tm", 0.3494, 0.508, 0.13], ["Tm", 0.5918, 0.0723, 0.5149], ["O", 0.8971, 0.7594, 0.4175], ["O", 0.7184, 0.4225, 0.3407], ["Tm", 0.8539, 0.3022, 0.5556], ["O", 0.8151, 0.0839, 0.956], ["O", 0.9202, 0.631, 0.1865], ["O", 0.167, 0.8717, 0.3401], ["Tm", 0.2125, 0.4667, 0.8179], ["Tm", 0.6463, 0.2815, 0.2305], ["O", 0.7874, 0.1523, 0.2131], ["Tm", 0.5, 0.7709, 0.5823], ["Tm", 0.3639, 0.0693, 0.7493], ["O", 0.3315, 0.412, 0.9651], ["O", 0.3622, 0.8727, 0.7131], ["Tm", 0.2116, 0.2545, 0.0321], ["O", 0.1858, 0.6399, 0.1565], ["Tm", 0.994, 0.7947, 0.2474], ["Tm", 0.5105, 0.7615, 0.1217], ["Tm", 0.7226, 0.0555, 0.7773], ["O", 0.2281, 0.3715, 0.1938], ["Tm", 0.1716, 0.2096, 0.5348], ["O", 0.6606, 0.6786, 0.211], ["O", 0.8364, 0.8813, 0.1856], ["Zn", 0.8613, 0.5022, 0.2958], ["Zn", 0.4462, 0.0172, 0.3198], ["Tm", 0.9965, 0.9745, 0.9757], ["Tm", 0.2658, 0.919, 0.5051], ["Tm", 0.4247, 0.0586, 0.0304], ["Tm", 0.7806, 0.7002, 0.0483], ["O", 0.7308, 0.9583, 0.4616], ["Tm", 0.522, 0.3421, 0.6456], ["O", 0.5928, 0.3683, 0.8257], ["O", 0.5531, 0.9297, 0.2172], ["Tm", 0.7182, 0.8236, 0.3317], ["Tm", 0.5753, 0.5528, 0.3527], ["Tm", 0.7118, 0.0092, 0.1027], ["Tm", 0.9025, 0.2391, 0.0984], ["O", 0.5368, 0.1742, 0.3553], ["O", 0.1557, 0.5721, 0.4097], ["O", 0.4217, 0.6471, 0.2573], ["O", 0.8952, 0.8143, 0.9478], ["O", 0.0725, 0.3629, 0.944], ["O", 0.3114, 0.1349, 0.166], ["O", 0.3862, 0.8771, 0.0019], ["O", 0.4841, 0.4008, 0.2267], ["O", 0.4, 0.6484, 0.0013], ["O", 0.0628, 0.1343, 0.0946], ["Tm", 0.1523, 0.0569, 0.251], ["Tm", 0.257, 0.7025, 0.3271], ["O", 0.1042, 0.8291, 0.5867], ["O", 0.6539, 0.5862, 0.9507], ["Tm", 0.4873, 0.5375, 0.8694], ["O", 0.4452, 0.1762, 0.6211], ["O", 0.4599, 0.9314, 0.4751], ["O", 0.8607, 0.9469, 0.7113], ["O", 0.5165, 0.6784, 0.7491], ["Zn", 0.2184, 0.7674, 0.7101], ["Zn", 0.6053, 0.2663, 0.9575], ["O", 0.9861, 0.1762, 0.6064], ["O", 0.1083, 0.8891, 0.1104], ["O", 0.6965, 0.1976, 0.6233], ["O", 0.8617, 0.3658, 0.7307], ["O", 0.3121, 0.1473, 0.9119], ["O", 0.2908, 0.0861, 0.3924], ["O", 0.4895, 0.4661, 0.5015], ["O", 0.1633, 0.602, 0.6762], ["O", 0.7506, 0.3415, 0.0329], ["O", 0.0798, 0.2011, 0.3631], ["Tm", 0.0124, 0.6387, 0.5325], ["Tm", 0.7859, 0.8204, 0.592], ["O", 0.9681, 0.3926, 0.1931], ["O", 0.2635, 0.3545, 0.4479], ["O", 0.6417, 0.7077, 0.4714], ["O", 0.1383, 0.6157, 0.9209], ["Tm", 0.0957, 0.3921, 0.3386], ["O", 0.6248, 0.9038, 0.6841], ["Tm", 0.0162, 0.2661, 0.7831], ["Tm", 0.365, 0.268, 0.3113], ["Tm", 0.521, 0.8417, 0.848], ["Tm", 0.7697, 0.4533, 0.881], ["O", 0.9459, 0.4529, 0.4597], ["O", 0.3802, 0.4575, 0.7191], ["O", 0.2137, 0.0535, 0.6296], ["O", 0.9009, 0.5709, 0.946], ["Tm", 0.2231, 0.7701, 0.003], ["O", 0.1189, 0.851, 0.8445], ["O", 0.6418, 0.8427, 0.0001], ["Tm", 0.9851, 0.7025, 0.8297], ["Tm", 0.0411, 0.526, 0.0677], ["O", 0.3362, 0.7118, 0.5041]]}, "structure_after_r2scan": {"lattice_angstrom": [[11.11, -0.087, 0.176], [-0.087, 11.062, -0.415], [0.176, -0.415, 11.202]], "sites_fractional": [["O", 0.8583, 0.6429, 0.7146], ["O", 0.5838, 0.038, 0.8743], ["O", 0.997, 0.103, 0.828], ["O", 0.165, 0.3508, 0.676], ["Tm", 0.2731, 0.5, 0.5619], ["Tm", 0.0342, 0.9733, 0.6717], ["O", 0.59, 0.2447, 0.0641], ["Tm", 0.3229, 0.5445, 0.1336], ["Tm", 0.6114, 0.0088, 0.5465], ["O", 0.8739, 0.6713, 0.4729], ["O", 0.6878, 0.4754, 0.3163], ["Tm", 0.8787, 0.2216, 0.4695], ["O", 0.8342, 0.0503, 0.0063], ["O", 0.8871, 0.6427, 0.199], ["O", 0.1607, 0.8837, 0.3171], ["Tm", 0.2034, 0.4855, 0.8273], ["Tm", 0.6381, 0.3069, 0.2401], ["O", 0.7876, 0.1821, 0.227], ["Tm", 0.482, 0.6928, 0.6323], ["Tm", 0.384, 0.0402, 0.7507], ["O", 0.3302, 0.428, 0.9573], ["O", 0.3619, 0.8288, 0.7701], ["Tm", 0.2205, 0.2615, 0.015], ["O", 0.1377, 0.6302, 0.1959], ["Tm", 0.0222, 0.7968, 0.1795], ["Tm", 0.4893, 0.8073, 0.1587], ["Tm", 0.7741, 0.0718, 0.8364], ["O", 0.215, 0.3841, 0.1785], ["Tm", 0.1757, 0.2016, 0.5311], ["O", 0.6337, 0.7105, 0.2312], ["O", 0.8674, 0.8971, 0.2481], ["Zn", 0.8525, 0.5092, 0.3079], ["Zn", 0.4664, 0.0698, 0.3404], ["Tm", 0.0169, 0.9788, 0.9649], ["Tm", 0.2807, 0.9345, 0.4733], ["Tm", 0.4664, 0.0937, 0.0342], ["Tm", 0.7535, 0.6677, 0.0647], ["O", 0.7693, 0.9132, 0.4967], ["Tm", 0.5564, 0.3081, 0.5823], ["O", 0.5962, 0.3827, 0.7684], ["O", 0.5473, 0.0044, 0.195], ["Tm", 0.773, 0.7685, 0.3595], ["Tm", 0.5318, 0.5831, 0.3561], ["Tm", 0.7418, 0.9918, 0.1572], ["Tm", 0.8995, 0.2351, 0.0716], ["O", 0.5194, 0.237, 0.3715], ["O", 0.1223, 0.5433, 0.4444], ["O", 0.3753, 0.6862, 0.2729], ["O", 0.9304, 0.8029, 0.0099], ["O", 0.0754, 0.3667, 0.9338], ["O", 0.3143, 0.1579, 0.1522], ["O", 0.4151, 0.9054, 0.0082], ["O", 0.4564, 0.4423, 0.2263], ["O", 0.4139, 0.6725, 0.0107], ["O", 0.0664, 0.1455, 0.0839], ["Tm", 0.1617, 0.0604, 0.2324], ["Tm", 0.1957, 0.7002, 0.3738], ["O", 0.1245, 0.834, 0.5488], ["O", 0.6554, 0.5106, 0.977], ["Tm", 0.4869, 0.5263, 0.8782], ["O", 0.4745, 0.1463, 0.6292], ["O", 0.4722, 0.9337, 0.4378], ["O", 0.8593, 0.91, 0.7485], ["O", 0.6059, 0.66, 0.7804], ["Zn", 0.2099, 0.7585, 0.6736], ["Zn", 0.6471, 0.3281, 0.9341], ["O", 0.9946, 0.1524, 0.5984], ["O", 0.1502, 0.9097, 0.0791], ["O", 0.7046, 0.1888, 0.5405], ["O", 0.8806, 0.3934, 0.6699], ["O", 0.3319, 0.14, 0.9045], ["O", 0.2877, 0.0999, 0.3836], ["O", 0.4668, 0.4796, 0.5162], ["O", 0.1149, 0.6047, 0.6988], ["O", 0.8138, 0.2683, 0.8906], ["O", 0.059, 0.1925, 0.3631], ["Tm", 0.9634, 0.5439, 0.5694], ["Tm", 0.7587, 0.776, 0.6287], ["O", 0.9467, 0.3952, 0.1795], ["O", 0.244, 0.3482, 0.4355], ["O", 0.6216, 0.6975, 0.4962], ["O", 0.1423, 0.6362, 0.9473], ["Tm", 0.0817, 0.3834, 0.3232], ["O", 0.5859, 0.8806, 0.6805], ["Tm", 0.9901, 0.2814, 0.7679], ["Tm", 0.3559, 0.2969, 0.2908], ["Tm", 0.5534, 0.8419, 0.8741], ["Tm", 0.7639, 0.4998, 0.7971], ["O", 0.9146, 0.4022, 0.4276], ["O", 0.3621, 0.5554, 0.7375], ["O", 0.2297, 0.0468, 0.6322], ["O", 0.8893, 0.5639, 0.9375], ["Tm", 0.2632, 0.8011, 0.9454], ["O", 0.1127, 0.8648, 0.8211], ["O", 0.6571, 0.8297, 0.0322], ["Tm", 0.9881, 0.705, 0.8429], ["Tm", 0.0207, 0.5247, 0.0662], ["O", 0.3217, 0.6958, 0.525]]}, "run_times": ["r²SCAN and HSE06 on the channel's crystal in our DFT code (8 atoms): 44 s on 16 vCPUs (Intel Xeon).", "melt, quench and vibrations of the glass with PET-MAD, 6 runs (98 atoms): 1,172 to 2,228 s each on 4 vCPUs (AMD EPYC, Intel Xeon).", "r²SCAN relaxation of the glass in our DFT code, 6 runs (98 atoms): 175 to 570 s each on 16 vCPUs (AMD EPYC, Intel Xeon).", "levels of the glass in our DFT code, once with HSE06 and twice with dielectric-dependent PBE0, 6 runs (98 atoms): 226 to 388 s each on 16 vCPUs (AMD EPYC, Intel Xeon).", "melt and quench of the insulator on the channel with PET-MAD, 10 runs (229 atoms): 565 to 1,165 s each on 16 vCPUs (AMD EPYC, Intel Xeon).", "r²SCAN relaxation of the stack in our DFT code, 10 runs (229 atoms): 271 to 561 s each on 16 vCPUs (AMD EPYC, Intel Xeon)."]}